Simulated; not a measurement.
{"step": "Si–H → bare Si + H on a nearby anion", "site": "a dangling bond on Si, backed by three Si", "place": "0.5 Å into the Si from interface 2, the lower (001) face of Si under Al₂O₃", "stack": "Al₂O₃ on Si(001)", "series": ["the step X–H → bare X + H on a nearby anion (X is the site's own atom), at the dangling bonds in a stack of Al₂O₃ on Si(001)"], "model": "The clean cell has 255 atoms and is 10.9 × 10.9 Å in the plane. It repeats 17 Å of Si and 15 Å of amorphous Al₂O₃, with no vacuum. The cell is a periodic stack of 17 Å of Si(001), at its own r²SCAN lattice in the plane, and 15 Å of amorphous Al₂O₃, of about 3.2 g/cm³. The channel's two faces have 24 Si–O and 4 Si–H bonds, and 2 Si–Si between their own atoms. The film has just enough oxygen to close every shell. The learned potentials NEP89 and PET-MAD melted the film and cooled it over about 110 ps, with restraints that kept the faces' chosen bonds, the layers and a small dipole, and kept it from crystallising. It was chosen from several such quenches for a clean gap and a weak field in the channel, in r²SCAN. r²SCAN made and undid 12 defects in it, to let it settle, and relaxed its atoms and its period. A real interface has many local structures, and this is only one model. The disorder of so small a cell leaves a built-in field of about 0.7 V/nm in the film, in HSE06, which shifts its levels with depth.", "method": "Plane-wave PAW DFT in our DFT code, with waves that fade out about a cutoff of 510 eV and end at 561, the one k-point (¼, ¼, ¼) and 0.01 eV of Gaussian smearing. A model of springs sketched routes for this step, with its possible partners and the sides from which they meet. A learned potential followed those, and proposed 4 routes. The meta-GGA r²SCAN took a single point at each one's top, and relaxed the ends of each, with all atoms free in a fixed lattice. It ran a climbing-image nudged elastic band of five inner images on 3 of them, and the one with about the lowest top is given, with a preference for the named bonds and for low ends. The screened hybrid HSE06 then relaxed that route's ends and band again. The values in the double range-separated hybrid HISS are single points on HSE06's structures. The values in the GGA RPBE are single points on r²SCAN's structures. The periodic images of each stage's fitted dipole are removed by this study's own model of layered dielectrics. Every functional's start, top and end were solved with a search for lower electronic states. This is one step at one site of one model, and another mechanism can be lower. The energies have no vibrations, tunnelling or temperature.", "known_errors": "Against 10 measured activation energies of H₂'s reaction with dangling bonds and of the H's loss, with zero-point terms, HSE06 was 0.35 eV off on average (16% of their size). That missed our marks, but beat predicting no change between like cases. The others' mean misses were: HISS 0.36 eV (17%), r²SCAN 0.39 eV (18%). At the Si and Ge of a channel, its barriers counted from H₂ in the gas were on average 0.33 eV too low (21%), and its energies to free an H atom 0.48 eV too high (18%). Some of the measured barriers count from H₂ dissolved in the oxide, which could move that first error by 0.1 eV (6%) either way. Those are all in Si, SiGe, SiC or SiO₂, and no other material's, passivant's or step's energy was checked. In 162 cases drawn at random, a wider search from another seed found a top over 0.1 eV lower in r²SCAN for 11, by up to 1.05 eV (65% of its barrier). In 124 cases, VASP's r²SCAN barrier on the same structures differed by 0.01 eV on average (0.9%).", "conventions": "The reaction energy is the end's less the start's. Each is this route's own local minimum, with the reactants or the products side by side, and their lowest form can lie well under it. Atoms keep their numbers in the clean stack, but for added ones and the site's own H, which follow those, and z runs across the layers. Each near atom is given in one periodic image, so a bond may cross the cell's edge. An IAO charge is an atom's charge in our DFT code's intrinsic atomic orbitals.", "bonds_in_HSE06": {"broken": ["Si8–H256"], "formed": ["O203–H256"]}, "barrier_eV": {"HSE06": 1.91, "HISS": 2.17, "r²SCAN": 1.83, "RPBE": 1.63}, "reverse_barrier_eV": {"HSE06": 0.85, "HISS": 0.93, "r²SCAN": 0.76, "RPBE": 0.71}, "reaction_energy_eV": {"HSE06": 1.06, "HISS": 1.24, "r²SCAN": 1.07, "RPBE": 0.92}, "agreement_of_the_functionals": {"spread_of_the_barrier": "0.54 eV, or 28% of HSE06's barrier", "all_give_the_reaction_energy_one_sign": true}, "paths": {"HSE06": {"distance_along_it_angstrom": [0.0, 0.82, 1.59, 2.44, 3.21, 3.95, 4.82], "uncorrected_energy_eV": [0.0, 0.09, 0.56, 1.92, 1.42, 1.29, 1.11], "lengths_angstrom": {"Si8–H256": [1.49, 1.49, 1.52, 1.99, 2.69, 3.17, 3.85], "O203–H256": [3.52, 3.1, 2.36, 1.32, 0.99, 0.98, 0.99]}}, "r²SCAN": {"distance_along_it_angstrom": [0.0, 0.82, 1.56, 2.38, 3.05, 3.91, 4.72], "uncorrected_energy_eV": [0.0, 0.1, 0.58, 1.84, 1.45, 1.29, 1.12], "lengths_angstrom": {"Si8–H256": [1.5, 1.5, 1.53, 2.01, 2.63, 3.2, 3.84], "O203–H256": [3.5, 3.04, 2.33, 1.32, 1.0, 0.98, 1.0]}}}, "hydrogen's_vibrations_in_r²SCAN": {"moving_atoms_with_all_others_held": ["H256"], "harmonic_modes_per_cm": {"start": [587, 609, 2104], "top": ["1343i", 921, 1112], "end": [707, 1131, 2974]}, "zero_point_energy_to_add_eV": {"barrier": {"H": -0.079, "D": -0.056}, "reverse_barrier": {"H": -0.172, "D": -0.122}, "reaction_energy": {"H": 0.094, "D": 0.066}}}, "rates": {"about": "Estimates as (kT/h) exp(−barrier/kT), with any zero-point term above, and with no entropy or tunnelling. They are for atoms that already lie as at that end, so the supply of a reactant isn't in them. A barrier under 0.15 eV has none, nor has a path with no top between its ends, or an end that is held or that lies over a dip. The isotope ratio is from the harmonic partition functions of the modes above. An error of 0.1 eV is a factor of 18 at 125 °C, and of 6 at 400 °C.", "forward at 125 °C": {"log10_per_second": {"HSE06": -10.3, "HISS": -13.5, "r²SCAN": -9.2, "RPBE": -6.7}, "spread_in_decades": 6.8, "rate_over_that_with_D_for_every_moving_H": 2.3}, "forward at 400 °C": {"log10_per_second": {"HSE06": -0.6, "HISS": -2.5, "r²SCAN": 0.0, "RPBE": 1.5}, "spread_in_decades": 4.0, "rate_over_that_with_D_for_every_moving_H": 1.8}, "reverse at 125 °C": {"log10_per_second": {"HSE06": 4.3, "HISS": 3.3, "r²SCAN": 5.5, "RPBE": 6.1}, "spread_in_decades": 2.8, "rate_over_that_with_D_for_every_moving_H": 4.5}, "reverse at 400 °C": {"log10_per_second": {"HSE06": 8.1, "HISS": 7.5, "r²SCAN": 8.7, "RPBE": 9.1}, "spread_in_decades": 1.6, "rate_over_that_with_D_for_every_moving_H": 2.5}}, "electrons_in_HSE06": {"gap of Si, eV": 1.13, "start": {"iao_charges": {"H256": -0.08, "Si8": 0.07, "O203": -0.96}, "localised orbitals over the valence edge of Si": [{"eV": -3.25, "spin": "both", "filling": 1.0, "largest_shares": {"O203": 0.3}}]}, "top": {"iao_charges": {"H256": 0.22, "Si8": -0.23, "O203": -0.85}}, "end": {"iao_charges": {"H256": 0.41, "Si8": -0.36, "O203": -0.81}, "localised orbitals over the valence edge of Si": [{"eV": 0.05, "spin": "both", "filling": 1.0, "largest_shares": {"Si8": 0.42}}]}}, "ends_in_HSE06": {"start": [{"atom": "H256", "bonds_angstrom": {"Si8": 1.493}}, {"atom": "Si8", "bonds_angstrom": {"H256": 1.493, "Si16": 2.344, "Si15": 2.345, "Si5": 2.402}, "bond_angles_degrees": [105.8, 107.4, 108.5, 110.1, 111.9, 112.8]}, {"atom": "O203", "bonds_angstrom": {"Al163": 1.667, "Al150": 1.678}, "bond_angles_degrees": [136.7]}], "end": [{"atom": "H256", "bonds_angstrom": {"O203": 0.995}}, {"atom": "Si8", "bonds_angstrom": {"Si16": 2.379, "Si15": 2.385, "Si5": 2.428}, "bond_angles_degrees": [96.8, 98.2, 98.4]}, {"atom": "O203", "bonds_angstrom": {"H256": 0.995, "Al163": 1.78, "Al150": 1.782}, "bond_angles_degrees": [108.9, 123.5, 127.6]}]}, "near_atoms_in_HSE06_angstrom": {"start": {"H256": [-1.43, -0.13, 0.3], "O203": [1.82, -0.21, -1.04], "Si8": [-1.86, 0.25, 1.68], "Al150": [1.02, -0.69, -2.43], "Al163": [2.66, 1.13, -0.52], "O121": [0.66, -2.82, 0.27], "O119": [1.67, 2.52, 0.14], "O184": [-0.19, -1.93, -2.37], "O223": [0.32, 0.9, -2.97], "Si16": [-0.09, 1.19, 2.9], "Al255": [0.19, -3.41, -1.28], "O122": [3.85, 0.78, 0.62], "Si3": [1.53, -3.22, 1.56], "Si15": [-2.79, -1.54, 2.87], "O176": [3.07, 2.13, -1.96], "Si5": [-3.59, 1.91, 1.52], "Al151": [1.68, 2.03, -3.16], "Si11": [2.67, -1.56, 2.84], "O211": [2.07, -1.31, -3.73], "O123": [-3.92, 2.08, -0.05], "O247": [1.77, -3.59, -2.22], "Si22": [-1.38, 2.52, 4.37], "Si23": [-4.05, -0.24, 4.39]}, "top, those over 0.1 Å from the start": {"H256": [0.0, 0.0, 0.0], "O203": [1.11, -0.05, -0.72], "Si8": [-1.47, 0.21, 1.33], "Al150": [0.84, -0.66, -2.36], "Al163": [2.42, 1.09, -0.45], "O122": [3.72, 0.49, 0.43], "Si15": [-2.61, -1.45, 2.69], "O176": [2.91, 1.99, -1.93], "Si5": [-3.38, 1.82, 1.4], "Al151": [1.59, 2.05, -3.21], "O211": [2.05, -1.24, -3.53], "Si23": [-3.96, -0.24, 4.25]}, "end, those over 0.1 Å from the start": {"H256": [1.5, -1.08, -0.34], "O203": [1.69, -0.33, -0.96], "Si8": [-1.74, 0.16, 1.31], "Al150": [0.96, -0.68, -2.55], "O121": [0.88, -2.63, 0.18], "Si16": [-0.2, 1.13, 2.85], "O122": [3.79, 0.63, 0.56], "Si15": [-2.73, -1.43, 2.78], "O176": [2.99, 2.05, -1.96], "Si5": [-3.5, 1.83, 1.48]}}, "other_routes_in_r²SCAN": ["Its top lies 0.23 eV over the given one's.", "Its top lies 0.21 eV over the given one's."], "run_times": ["r²SCAN relaxation in our DFT code (255 atoms): 63 s on 16 vCPUs (AMD EPYC).", "r²SCAN single point with a search for lower states in our DFT code (255 atoms): 123 s on 16 vCPUs (AMD EPYC).", "sketches of the reaction's routes from a model of springs: 5 s on 2 vCPUs (AMD EPYC).", "searches for saddles and their ends with a learned potential, and not DFT (255 atoms): 19 s on one shared H100.", "r²SCAN single point in our DFT code, 4 runs (255 atoms): 29 to 55 s each on 16 vCPUs (AMD EPYC, Intel Xeon).", "r²SCAN relaxation of a reaction's end in our DFT code, 8 runs (255 atoms): 81 to 210 s each on 16 vCPUs (AMD EPYC, Intel Xeon, Intel Xeon 6975P-C).", "r²SCAN elastic band in our DFT code, 3 runs (255 atoms): 29 to 34 s each on one H100.", "r²SCAN single point with a search for lower states in our DFT code, 3 runs (255 atoms): 11 s each on one H100.", "HSE06 relaxation in our DFT code (255 atoms): 289 s on 16 vCPUs (AMD EPYC).", "HSE06 single point with a search for lower states in our DFT code (255 atoms): 433 s on 32 vCPUs (AMD EPYC).", "HSE06 relaxation of a reaction's end in our DFT code, 2 runs (255 atoms): 14 to 17 s each on one H100.", "HSE06 elastic band in our DFT code (255 atoms): 77 s on one H100.", "HSE06 single point with a search for lower states in our DFT code, 3 runs (255 atoms): 32 to 34 s each on one H100.", "HISS single point with a search for lower states in our DFT code, 3 runs (255 atoms): 47 to 48 s each on one H100.", "HISS single point with a search for lower states in our DFT code (255 atoms): 512 s on 32 vCPUs (AMD EPYC).", "RPBE single point with a search for lower states in our DFT code, 3 runs (255 atoms): 10 s each on one H100.", "RPBE single point with a search for lower states in our DFT code (255 atoms): 220 s on 16 vCPUs (Intel Xeon).", "r²SCAN displacements of hydrogen in our DFT code, 3 runs (255 atoms): 194 to 245 s each on 16 vCPUs (AMD EPYC 9755, Intel Xeon 6975P-C)."]}